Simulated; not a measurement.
{"formula": "Cs2Hg(NO3)2", "space_group": "C2/m", "property": "spin–orbit splittings at the band edges", "method": {"name": "r²SCAN with spin–orbit coupling", "program": "dft", "known_error": "In our tests on 11 semiconductors with no atom heavier than tellurium, r²SCAN's split-off energies were typically 5% under the measured ones (in Carrier and Wei, arXiv:cond-mat/0403409), while its gaps are usually too narrow, and its spin splittings have had only one test against measurement (Sakano et al., arXiv:1205.3005)."}, "notes": ["The bands, and so the gap, were made self-consistent with spin–orbit coupling, with no atom moved.", "The crystal has an inversion, which with time reversal keeps every level twofold, so no band's spins are split.", "Coordinates of k are in the reciprocal axes of the conventional cell.", "The remaining notes are on the crystal's structure and ground state.", "The gap in r²SCAN is typically 20 to 30% too narrow, by our tests."], "structure": {"cell": {"a": 11.435, "b": 5.708, "c": 8.227, "beta": 119.95}, "sites": [["Cs", "4i", 0.2069, 0, 0.7217], ["Hg", "2a", 0, 0, 0], ["N", "4i", 0.4929, 0, 0.2986], ["O", "4i", 0.3693, 0, 0.1779], ["O", "8j", 0.0547, 0.3097, 0.3578]], "relaxed_in": "r²SCAN", "starting_structure": "a calculated one from the Alexandria database"}, "values": {"r²SCAN_gap_without_the_coupling_eV": 3.44, "r²SCAN_gap_with_the_coupling_eV": 3.42, "valence_top_at": "near k = (0, 0.47, 0.5)", "conduction_bottom_at": "zone-boundary point k = (1, 0, −0.5)", "valence_spin_splitting_meV": 0, "valence_spin_splitting_coefficient_α_eV_Å": 0, "conduction_spin_splitting_meV": 0, "conduction_spin_splitting_coefficient_α_eV_Å": 0}, "ground_state": {"method": "r²SCAN", "program": "dft", "energy_above_hull_meV_per_atom": 49, "magnetic_order": "none"}, "notes_on_the_results": {"notes": ["Without the coupling, neither edge is a threefold level that lies clear of the other bands, so no split-off energy is given."]}, "run_times": {"this_property": ["r²SCAN+SOC single point with band energies (11 atoms, 45 k-points, with a search for the band edges over many further k-points): 16 s on 16 vCPUs (Intel Xeon)."]}}